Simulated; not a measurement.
{"property": "adsorption energy", "adsorbate": "Zr(NMe2)4", "adsorbate_name": "tetrakis(dimethylamido)zirconium", "adsorbate_formula": "C8H24N4Zr", "surface": "TiN(111), with a full layer of O in the places of the next N, and H on one O in three", "series": ["Adsorption of compounds of Zr on TiN(111), with a full layer of O in the places of the next N, and H on one O in three, changing the ligands", "Adsorption of the compounds M(NMe2)4 on TiN(111), with a full layer of O in the places of the next N, and H on one O in three, changing the central atom M", "Adsorption of Zr(NMe2)4 on the metals, nitrides and oxides that meet in selective deposition, changing the surface", "Adsorption of Zr(NMe2)4 on TiN(111), changing how the surface is ended"], "definition": "The energy of the slab with one adsorbate, less those of the relaxed clean slab and the free adsorbate, so that a negative one means binding. It has no zero-point, thermal or spin–orbit term.", "method": "Plane-wave PAW DFT, with a dipole correction and Gaussian smearing of 0.2 eV, extrapolated to none. r²SCAN+rVV10 relaxed the slabs at a cutoff of 570 eV with a shifted 2×2 mesh, and their energies are single points with a shifted 3×3 mesh. rev-vdW-DF2 and vdW-DF2 each relaxed the lowest structure and its references again, with no search of its own (so a looser form may be lower in it) and with the slab scaled to its own lattice, at 510 eV (570 for vdW-DF2). The free adsorbate is in a box, at Γ with 0.01 eV of smearing, relaxed from a conformer that the learned potential OrbMol chose. The DFT code's cutoffs are the middle of a smooth edge, and its single points have its search for lower electronic states. The slab's runs have no spin.", "slab": "The slab was cut from the bulk crystal, with 7 atomic layers, of which 4 are Ti. The lowest 3 are held at the bulk's places. A held layer of O covers its back. Its pattern was then repeated in a wider cell. Its cell has 84 Ti, 63 N, 42 O and 7 H, and one adsorbate on one side, which is 0.62 per nm².", "search": "The learned potential PET-MAD with D3 and another learned potential proposed poses from 240 starts and 48 further moves. DFT took a few steps in 17 trials, and went on to relax 3. The search was for the whole molecule, and didn't look for its reactions, whose products may lie much lower. Starts were put in contact, so a barrier may lie between the gas and a structure here.", "known_errors": "This sort of face wasn't checked against measurements. On others r²SCAN+rVV10 mostly bound small adsorbates too strongly, with mean errors of 23% for atoms, radicals and CO on bare metals, 31% for other molecules there and 41% on bare conducting compounds. Against the RPA on its own structures, on Cu, Ru, Mo and TiN, r²SCAN+rVV10 bound molecules more strongly by 0.42 eV on average (44%, in 38 cases), and atoms and radicals by 0.45 eV (12%, in 17). rev-vdW-DF2 did so by 21% and 13%. In 70 random cases, two searches that were at least as thorough as this one differed by over 0.05 eV in five (by up to 1.2 eV, or about 50%), and in a sixth only one of them found a minimum with the molecule whole. So a lower structure is missed in a few per cent or more. In 25 cases, 1.3 to 2 times the area moved the energy by 0.02 eV on average (1%), and 0.19 at most. On ten metallic faces two more held layers moved CO's and O's energies by 0.06 eV on average (2%), and by 0.13 at most.", "notes": ["The full, ordered layer is an idealised ending."], "adsorption_energy_eV": {"r²SCAN+rVV10": -0.92, "rev-vdW-DF2": null, "vdW-DF2": -1.04}, "why_null": {"rev-vdW-DF2": "It didn't keep this form in that functional. It has become C8H25N4Zr (with H from the slab, with no bond to the surface). Within the slab 1 O–H bond opened."}, "agreement": "The 2 functionals agree on the sign. They span 0.12 eV, or 13% of r²SCAN+rVV10's value.", "lower_product_from_another_start": {"about": "So in r²SCAN+rVV10 the whole adsorbate is at best metastable. The barrier to this wasn't calculated and may be high, and other products may lie lower.", "binding": "It has become C8H26N4Zr (with H2 from the slab, bonded to the surface's O). Within the slab 2 O–H bonds opened.", "energy_from_the_same_zero_eV": {"r²SCAN+rVV10": -3.8, "rev-vdW-DF2": -3.36, "vdW-DF2": null}, "why_null": {"vdW-DF2": "It didn't keep this form in that functional. It is split into C6H19N3Zr (with H from the slab, bonded to the surface's O) and C2H7N (with H from the slab, with no bond to the surface). Within the adsorbate 1 Zr–N bond opened. Within the slab 2 O–H bonds opened."}}, "log10_of_the_desorption_rate_per_s": {"about": "Only an estimate, which takes the binding energy for the barrier. Its prefactor of 1e16 per second is assumed, and could be off by two or three powers of ten. Each 0.1 eV of error in the energy is about another, and r²SCAN+rVV10 mostly binds too strongly, so the true rate is probably higher, and may lie outside the range. A reaction may come first.", "150 °C": {"r²SCAN+rVV10": 5, "range_over_the_functionals": [4, 5]}, "300 °C": {"r²SCAN+rVV10": 8, "range_over_the_functionals": [7, 8]}}, "in_r²SCAN+rVV10": {"geometry": {"about": "A bond here is a distance within 0.4 Å of the sum of two covalent radii, or 0.3 Å with H.", "binding": "No atom of it is within bonding distance of the surface, and it has no ordinary hydrogen bond.", "pair_that_comes_nearest_to_a_bond_ang": {"adsorbate H to surface Ti": 3.23}, "height_of_its_lowest_C_over_the_outermost_O_ang": 2.82, "its_most_changed_bonds_free_and_adsorbed_ang": {"Zr–N": [[2.058, 2.077], [2.058, 2.046], [2.059, 2.063], [2.058, 2.058]], "C–H": [[1.092, 1.103], [1.097, 1.091], [1.092, 1.097], [1.097, 1.092]]}, "largest_move_in_the_slab_but_for_H_ang": {"O": 0.01}, "shortest_distance_to_its_periodic_images_ang": 6.63}, "parts_of_the_energy_eV": {"straining_the_slab": 0.01, "straining_the_adsorbate": 0.05, "joining_the_two_in_those_shapes": -0.98}, "rVV10's_term_within_the_whole_eV": -0.67, "bader_charges_e": {"net_on_the_adsorbate's_atoms": 0.02}, "dipole_of_the_free_adsorbate_debye": 0.03, "work_function_clean_and_covered_eV": [3.53, 3.69], "d_band_centre_of_the_clean_site_from_the_fermi_level_eV": {"Ti": 0.76}, "structure": {"about": "In Å, from the slab's nearest atom, with z along the outward normal.", "cell_ang": [[13.688, 0.0, 0.0], [-6.844, 11.855, 0.0], [0.0, 0.0, 34.0]], "adsorbate": ["Zr 2.80 -1.14 3.06", "C 5.45 -2.50 2.06", "N 4.71 -1.27 2.25", "C 5.55 -0.11 2.05", "H 5.87 -2.58 1.05", "H 6.30 -2.58 2.77", "H 4.82 -3.38 2.24", "H 6.39 -0.09 2.77", "H 4.97 0.81 2.20", "H 5.99 -0.09 1.05", "C -0.04 -1.95 1.97", "N 1.32 -2.34 2.26", "C 1.53 -3.76 2.07", "H -0.76 -2.47 2.63", "H -0.18 -0.88 2.14", "H -0.33 -2.19 0.94", "H 2.55 -4.04 2.35", "H 1.37 -4.07 1.03", "H 0.86 -4.36 2.71", "C 4.22 -1.64 5.75", "N 3.00 -1.81 4.99", "C 2.01 -2.56 5.74", "H 4.96 -1.09 5.16", "H 4.67 -2.60 6.03", "H 4.05 -1.08 6.68", "H 1.11 -2.70 5.15", "H 2.39 -3.55 6.03", "H 1.73 -2.04 6.67", "C 1.81 1.77 4.14", "N 2.16 0.80 3.13", "C 2.05 1.31 1.78", "H 1.92 1.33 5.13", "H 2.45 2.66 4.09", "H 0.77 2.11 4.03", "H 2.33 0.55 1.04", "H 1.02 1.64 1.53", "H 2.70 2.18 1.60"], "nearest_atoms_of_the_slab": ["H 0.00 0.00 0.00", "H 4.89 1.68 0.00", "H 3.89 -3.29 0.00", "O 5.86 -1.10 -1.09", "O 2.93 -0.53 -1.08", "O 0.97 -2.79 -1.09", "O -1.96 -2.23 -1.08", "O 1.95 -5.61 -1.08", "O 6.84 -3.92 -1.08", "H -0.98 -5.04 0.00", "O 1.95 2.29 -1.09", "O 3.90 -3.34 -0.96", "O 4.88 1.72 -0.97", "O 0.00 0.03 -0.96", "O 7.82 1.16 -1.08", "Ti 6.25 0.55 -2.11", "O -0.98 -5.04 -0.96", "H 8.79 -1.67 0.00", "Ti 2.20 -3.94 -2.10", "Ti -0.64 -3.28 -2.11", "Ti 3.18 1.14 -2.10", "Ti 7.09 -2.25 -2.10", "O -0.98 2.85 -1.08", "Ti 1.36 -1.15 -2.10", "O 8.79 -1.66 -0.97", "Ti 4.24 -1.58 -2.10", "Ti 0.33 1.80 -2.10", "Ti -1.71 -0.56 -2.10"]}}, "as_the_other_functionals_relaxed_it": {"vdW-DF2": {"lattice_longer_by_percent": 2.5, "binding": "No atom of it is within bonding distance of the surface. It accepts 1 hydrogen bond.", "distance_from_its_Zr_to_H_ang": 3.32}}, "orbital_levels_from_the_vacuum_eV": {"about": "An empty level within 1.2 eV of the vacuum is left out.", "r²SCAN+rVV10": {"free_adsorbate": {"highest_filled": -4.71}}}, "runs_below": "They are those on the slab with its adsorbate, and any that ran out of memory. The references' had like inputs, and are left out with their warnings. The first steps were stopped after six on purpose, which the DFT code can call a failure.", "run_times": ["run in the DFT code that needed more memory, 3 runs: 66 to 344 s each on 8 vCPUs (AMD EPYC).", "relaxations with a learned potential, and not DFT (233 atoms): 87 s on one shared H100.", "search for poses with the learned potential PET-MAD-S 1.6.0 and D3 (233 atoms): 5,244 s on 16 vCPUs (AMD EPYC).", "r²SCAN+rVV10 first steps from several poses in the DFT code, 5 runs (233 atoms): 1,008 to 3,461 s each on 16 vCPUs (AMD EPYC, Intel Xeon).", "r²SCAN+rVV10 relaxation, 3 runs (233 atoms): 273 to 2,151 s each on 16 vCPUs (AMD EPYC).", "r²SCAN+rVV10 single point, 2 runs (233 atoms): 559 to 580 s each on 32 vCPUs (AMD EPYC).", "rev-vdW-DF2 relaxation, 2 runs (233 atoms): 1,303 to 3,038 s each on 16 vCPUs (Intel Xeon).", "rev-vdW-DF2 single point, 2 runs (233 atoms): 150 to 1,053 s each on 32 vCPUs (AMD EPYC, Intel Xeon).", "vdW-DF2 relaxation, 2 runs (233 atoms): 971 to 2,075 s each on 16 vCPUs (AMD EPYC, Intel Xeon).", "vdW-DF2 single point, 2 runs (233 atoms): 197 to 203 s each on 32 vCPUs (AMD EPYC)."]}